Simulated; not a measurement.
{"formula": "TaPd3", "space_group": "I4/mmm", "property": "relaxed structure and ground state", "method": {"name": "vdW-DF-cx", "program": "VASP 6.6.1", "in_general": "The crystal is relaxed with density functional theory in VASP, a plane-wave PAW code, using vdW-DF-cx, a nonlocal van der Waals functional, with spin. DFT starts from a learned potential's guess (PET-MAD or PET-OMat) where that lies near the starting structure, and from the starting structure too where the guess goes far. A few collinear magnetic orders are tried wherever a moment survives, and the relaxation keeps the starting symmetry unless such an order lowers it. All this is at 0 K, for perfectly ordered crystals, without zero-point energy, spin–orbit coupling or a Hubbard U. VASP gives the energies, forces and stresses, and our own optimiser moves the atoms and the cell, with the stress corrected for the finite cutoff."}, "values": {"volume_Å3_per_atom": 15.0, "density_g_per_cm3": 13.84, "formation_energy_eV_per_atom": -0.517, "band_gap_eV": 0.0, "magnetic_order": "none"}, "structure": {"cell": {"a": 3.881, "c": 7.965}, "sites": [["Ta", "2a", 0, 0, 0], ["Pd", "2b", 0, 0, 0.5], ["Pd", "4d", 0, 0.5, 0.25]], "relaxed_in": "vdW-DF-cx", "starting_structure": "a measured one from the Crystallography Open Database", "before_relaxation": {"space_group": "I4/mmm", "cell": {"a": 3.88, "c": 7.978}, "sites": [["Ta", "2a", 0, 0, 0], ["Pd", "2b", 0, 0, 0.5], ["Pd", "4d", 0, 0.5, 0.25]]}}, "measured": ["Measured at an unlisted temperature: a = 3.880 Å and c = 7.978 Å (Transactions of the Metallurgical Society of AIME 227, 1028, 1963; COD 1523443). The relaxed volume is 0.1% smaller."], "notes_on_the_results": {"notes": ["Relaxed TaPd₃: space group I4/mmm, 4 atoms in the primitive cell, 15.00 Å³ per atom, 13.84 g/cm³", "Neighbours: Ta has 12 Pd (4 at 2.74 and 8 at 2.78 Å) [cuboctahedron]. Pd1 has 4 Ta at 2.74 Å and 8 Pd at 2.78 Å [cuboctahedron]. Pd2 has 8 Pd (4 at 2.74 and 4 at 2.78 Å) and 4 Ta at 2.78 Å [cuboctahedron]. The shortest Ta–Ta distance is 3.88 Å.", "Formation energy: −0.517 eV per atom, from bcc Ta (space group Im-3m) and fcc Pd (space group Fm-3m).", "Magnetism: no moments. No lower state came from starting with parallel spins.", "Band gap (vdW-DF-cx): none, so it is a metal. The density of states at the Fermi level, averaged over about 0.1 eV, is 0.35 per eV per atom."]}, "run_times": {"this_calculation": ["VASP, vdW-DF-cx single point, 3 runs (4 atoms, light settings): from 22 s (400 k-points) to 36 s (400 k-points, spin-polarised) on 16 vCPUs (Intel Xeon), summing to 82 s.", "The learned potential PET-OMat, finite-difference Hessian to precondition DFT's relaxation, 2 runs (4 atoms): 11 s each on 4 vCPUs (AMD EPYC).", "VASP, vdW-DF-cx relaxation, 2 runs (4 atoms, 3 steps): 79 s (400 k-points) and 2.7 min (2,025 k-points) on 16 vCPUs (AMD EPYC).", "VASP, vdW-DF-cx single point with band energies (4 atoms, 800 k-points, bands at 199 k-points): 62 s on 16 vCPUs (AMD EPYC).", "Together these used 1.7 vCPU-hours."]}}